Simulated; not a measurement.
{"material": "amorphous Zr₆₆Si₃₄", "nominal_atomic_percent": {"Si": 34.0, "Zr": 66.0}, "how_its_cells_were_made": "The learned potential PET-MAD-S 1.6 cooled 6 melts of about 100 atoms (starting temperature 2400 to 2800 K) at 27 to 31 K/ps, with its pressure corrected to DFT's, to 45% of their starting temperature, and then to 300 K in a few ps. VASP, in r²SCAN at one k-point, without spin, then relaxed each glass's atoms and volume at 0 K. So fast a quench leaves more disorder than a real glass has, and the composition may really crystallise or unmix.", "cells": 6, "density": {"method": "The volume that VASP's r²SCAN gave after the learned potential's quench.", "known_error": "Against 31 measured amorphous metals it was 3% high on average, and its root-mean-square error in a change was 9%.", "g_per_cm3": 5.81}, "resistivity": {"method": "Calculated by the Kubo–Greenwood formula, in r²SCAN without spin, by our plane-wave PAW DFT code, at 500 eV on a shifted 3×3×3 mesh. The formula's delta function is broadened to a half-width of 0.1 eV at 1/e of its height. The cells' conductivities are averaged over the axes and then over the cells. The structure is VASP's relaxed one, with no thermal motion, so the temperature enters only by the Fermi function. Spin–orbit coupling, localisation beyond the cell, and a real sample's impurities, voids and surfaces are left out.", "known_error": "It narrowly missed our bar on 93 measured amorphous metals with under 40% of Mn, Fe and Co. It was about 10% low on average, and the root-mean-square error of the logarithm was 26% (32% among films), against 53% for one constant. By a split made afterwards, the 71 that are based on transition metals give 21% against 28%, with 83% of clearly different pairs in the right order, where our bar is 85%. All ten that measure over 300 µΩ cm came out at 0.4 to 0.7 of that. Only one of the 93 held nitrogen, and none was a boride or phosphide of an early transition metal.", "numerical_tests": "In tests on other cells, a 4×4×4 mesh moved seven resistivities by −2 to +7%. In PBEsol, 200 atoms moved three glasses' by about 1%, and raised a better conductor's by 19%. Our own sum on VASP's matrix elements agreed within 3% in three cells, in r²SCAN and PBEsol.", "cautions": ["Some of these results are doubtful; see the notes after them."], "at_300_k_microohm_cm": 202.0, "its_standard_error_over_the_cells": 5.0, "by_cell_microohm_cm": {"1": 189.0, "2": 192.0, "3": 214.0, "4": 212.0, "5": 214.0, "6": 192.0}, "at_other_broadenings_microohm_cm": {"0.05 eV": 212.0, "0.2 eV": 197.0, "0.4 eV": 189.0}, "notes_on_the_results": {"cautions": ["In cells 3 and 5, the program found no broadening at which the conductivity is level at 300 K.", "The ten checked alloys that were calculated at over 200 µΩ cm came out at 0.5 to 1.4 of their measured values, and mostly too low."]}}, "thermal_conductivity": {"method": "The electrons' part is from the same Kubo–Greenwood sums, in r²SCAN without spin, by our plane-wave PAW DFT code. The vibrations' part is by the harmonic theory of Allen and Feldman, in r²SCAN without spin, by our plane-wave PAW DFT code. That relaxed the atoms of cells 1 and 2 again, and found the force constants by perturbation theory, at 500 eV and Γ with the levels smeared by 0.2 eV. They were interpolated to 4×4×4 wavevectors, and the theory's delta function was given a standard deviation of 0.56 meV. The structure is frozen at every temperature. Anharmonicity and the long free paths of sound waves are left out.", "known_error": "It failed our check on 17 totals from laboratories, with a root-mean-square error of the logarithm of 44%, against 42% for a guess from one resistivity for all. Without one paper's three Fe–Sn films, whose values are indirect, those are 27 and 39%. By a split made afterwards, the seven non-magnetic ones, all bulk glasses of Zr or Pd, give 9 and 15%, but are too few to judge by. The electrons' part has the resistivity's error. In five non-magnetic glasses the vibrations' part was 0.4 to 0.8 of what the measured total leaves after the Wiedemann–Franz law. Only room temperature was compared.", "total_at_300_k_w_per_m_k": 4.18, "electrons_part_at_300_k_w_per_m_k": 3.67, "their_lorenz_number_v2_per_k2": 2.47e-08, "vibrations_part_at_300_k_w_per_m_k": 0.5, "total_by_temperature_w_per_m_k": {"100 K": 1.61, "150 K": 2.28, "200 K": 2.92, "250 K": 3.55, "300 K": 4.18, "400 K": 5.43, "500 K": 6.7, "600 K": 7.98}}, "thermopower": {"method": "The same Kubo–Greenwood sums, in r²SCAN without spin, by our plane-wave PAW DFT code.", "known_error": "It isn't converged in the mesh or the broadening, and halving or doubling that flipped its sign in about a third of 270 alloys. In three papers' nine glasses, eight of them based on Ca or Ga, its sign was right, and its root-mean-square error was 4 µV/K, against 6 for guessing zero. It didn't follow their changes with composition.", "at_300_k_microvolt_per_k": 0.1, "its_standard_error_over_the_cells": 1.0, "at_other_broadenings_microvolt_per_k": {"0.05 eV": -2.5, "0.2 eV": 0.8}}, "density_of_states": {"method": "Our sums over the same levels, in r²SCAN without spin, by our plane-wave PAW DFT code, each broadened by exp(−x²/s²) with s = 0.15 eV, and counting both spins.", "known_error": "It wasn't checked against measurements. A measured Sommerfeld coefficient is larger than the bare one, by the electrons' coupling to vibrations and spins.", "at_the_fermi_level_per_ev_and_atom": 0.74, "bare_sommerfeld_coefficient_mj_per_k2_and_mole_of_atoms": 1.7, "by_depth_below_the_fermi_level_per_ev_and_atom": {"0.5 eV": 0.93, "1 eV": 0.94, "1.5 eV": 0.76, "2 eV": 0.72, "2.5 eV": 0.81, "3 eV": 0.67, "3.5 eV": 0.51, "4 eV": 0.45, "4.5 eV": 0.41, "5 eV": 0.06, "5.5 eV": 0.0, "6 eV": 0.0, "6.5 eV": 0.03, "7 eV": 0.19, "7.5 eV": 0.18, "8 eV": 0.4}}, "thermodynamics": {"method": "Our harmonic sums over the modes of cells 1 and 2, in r²SCAN without spin, by our plane-wave PAW DFT code, at constant volume and with no part for electrons or spins.", "known_error": "They weren't checked against measurements. They leave out anharmonicity, expansion, the glass transition and the configurational entropy.", "heat_capacity_j_per_g_k": {"100 K": 0.202, "150 K": 0.265, "200 K": 0.298, "250 K": 0.317, "300 K": 0.328, "400 K": 0.34, "500 K": 0.346, "600 K": 0.35}, "vibrational_entropy_at_300_k_j_per_k_and_mole_of_atoms": 31.0, "zero_point_energy_mev_per_atom": 36.4}, "run_times": ["r²SCAN ground state and Kubo–Greenwood sums in our DFT code, 6 runs (100 atoms): 200 to 259 s each on 16 vCPUs (AMD EPYC).", "r²SCAN relaxation, perturbation theory and Allen–Feldman sums in our DFT code, 2 runs (100 atoms): 2,270 to 2,411 s each on 16 vCPUs (AMD EPYC)."]}